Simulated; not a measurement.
{"formula": "TeSe2", "space_group": "P2_1/c", "property": "band gap", "method": {"name": "HSE06, without phonons or spin–orbit coupling, but for the values that name the coupling", "program": "dft", "known_error": "In our tests on 150 semiconductors to which it gave 1 to 4 eV, HSE06 missed the measured gap by 0.3 eV on average, and was up to about 1 eV too narrow in ionic ones."}, "notes": ["HSE06's band edges were sought on its k-mesh, at points where the ground state's bands lie at or near their edges, and where its own levels pointed to a narrower gap. So a place that symmetry doesn't fix is usually taken from those bands, and is only rough.", "The change that spin–orbit coupling makes to the gap is from HSE06 made self-consistent with it.", "In our tests on 16 gaps under 4 eV, HSE06 with the coupling was 0.2 eV narrower than measured on average, and it can be 1 eV narrower in an ionic crystal.", "Coordinates of k are in the reciprocal axes of the conventional cell."], "structure": {"cell": {"a": 8.548, "b": 6.467, "c": 6.736, "beta": 104.9}, "sites": [["Te", "4e", 0.2478, 0.0043, 0.0337], ["Se", "4e", 0.1313, 0.5395, 0.8578], ["Se", "4e", 0.3453, 0.1164, 0.6096]], "relaxed_in": "r²SCAN+rVV10", "starting_structure": "a calculated one from the Open Quantum Materials Database"}, "values": {"band_gap_eV": 1.36, "gap_type": "indirect", "valence_top_at": "near k = (0.39, 0, 0.17)", "conduction_bottom_at": "Γ", "least_direct_gap_eV": 1.46, "least_direct_gap_at": "zone-boundary point k = (0.5, 0, 0)", "band_gap_with_spin_orbit_eV": 1.31, "least_direct_gap_with_spin_orbit_eV": 1.42}, "ground_state": {"method": "r²SCAN+rVV10", "program": "dft", "energy_above_hull_meV_per_atom": 53, "band_gap_eV": 0.89, "band_gap_with_spin_orbit_eV": 0.86, "magnetic_order": "none"}, "notes_on_the_results": {"notes": ["The remaining notes are on the crystal's structure and ground state.", "The crystal lies 53 meV per atom above another structure of this formula, one from the Materials Project in space group C2."]}, "run_times": {"this_property": ["HSE06 single point with band energies, 2 runs (12 atoms): 11 s (12 k-points, bands at 2 k-points) and 56 s (48 k-points, bands at 9 k-points) on 16 vCPUs.", "HSE06+SOC single point with band energies (12 atoms, 12 k-points, bands at 2 k-points): 1.9 min on 32 vCPUs (Intel Xeon).", "Together these used 79 vCPU-minutes."]}}